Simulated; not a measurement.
{"formula": "MoFe4Pt", "space_group": "F-43m", "property": "plasma frequency and Fermi velocity", "method": {"name": "r²SCAN", "program": "The DFT code and BoltzTraP2 26.3.1", "known_error": "In our tests on 28 metals, its plasma frequencies missed the measured ones by 13% in the median and were mostly too high, most of all in the magnets Fe and FeSn, at 1.7 and 2.6 times the measured."}, "notes": ["BoltzTraP2 interpolated the bands from 104 irreducible k-points. The sums over the Fermi surface are at 300 K, without spin–orbit coupling. The plasma frequency is Drude's, unscreened. All electrons are taken to have one mean free path λ, which isn't calculated. Correlations that make electrons heavier are left out.", "These are the figures of the magnetic order that is given, and can change much with that order.", "The remaining notes are on the crystal's structure and ground state.", "r²SCAN puts the magnetic metals Cr, Fe and Co too low in energy beside many of their compounds, so one that has been made can seem unstable, most of all where that element is among its competing phases.", "r²SCAN can give a metal moments that are too large, or that the real one lacks, and can choose the wrong order."], "structure": {"cell": {"a": 6.743}, "sites": [["Mo", "4a", 0, 0, 0], ["Fe", "16e", 0.6257, 0.6257, 0.6257], ["Pt", "4c", 0.25, 0.25, 0.25]], "relaxed_in": "r²SCAN", "starting_structure": "a calculated one from the Alexandria database"}, "values": {"plasma_frequency_eV": 3.65, "rms_fermi_velocity_1e5_m_per_s": 3.42, "resistivity_times_mean_free_path_1e-16_ohm_m2": 13.0, "spin_polarisation_of_current_percent": -15}, "ground_state": {"method": "r²SCAN", "program": "dft", "energy_above_hull_meV_per_atom": 119, "magnetic_order": "ferrimagnetic"}, "notes_on_the_results": {"notes": ["The mean plasma frequency is 2.39 eV for the majority spin and 2.76 eV for the minority spin, which add in squares. In these sums the two spins have 0.21 and 0.34 states per eV and atom, with root-mean-square velocities of 3.62 and 3.29 × 10⁵ m/s. With one relaxation time, the current's spin polarisation is 15%, in favour of the minority spin."]}, "run_times": {"this_property": ["r²SCAN single point with band energies, 2 runs (6 atoms, 11×11×11 k-mesh, spin-polarised): 22 s (bands at 45 k-points) and 31 s (bands at 104 k-points) on 4 vCPUs (AMD EPYC).", "r²SCAN single point with band energies (6 atoms, 11×11×11 k-mesh, bands at 320 k-points, spin-polarised): 18 s on 16 vCPUs (AMD EPYC).", "BoltzTraP2, band interpolation and Boltzmann transport, 2 runs (6 atoms, 8 bands): 5 s (45 irreducible k-points) and 6 s (104 irreducible k-points) on 4 vCPUs (AMD EPYC).", "Together these used 9.1 vCPU-minutes."]}}